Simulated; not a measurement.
{"formula": "NbCoAl", "space_group": "P-62m", "property": "electric field gradients and quadrupole couplings", "method": {"name": "r²SCAN", "program": "dft", "known_error": "In our tests on 74 crystals, none a known magnet or with a U, 83 quadrupole couplings lay typically 10% from the measured ones, but small ones can be far off, and in four salts with nearly degenerate d orbitals Fe's Mössbauer splittings were mostly 1.6 to 3 times too large."}, "notes": ["The gradients are for atoms at rest. Vzz is the tensor's principal value of largest size. A coupling is the size of eQVzz/h, for the isotope's tabulated quadrupole moment Q (Stone, IAEA, INDC(NDS)-0833, 2021). A site's number counts its element's sites in the structure's order.", "The gradients are those of the magnetic state, whose order, uneven filling of the orbitals or slight distortion can give a site a gradient or an asymmetry that the structure's symmetry forbids. Where it makes a site's atoms differ, the largest is given. An NQR line leaves out the hyperfine field of that order, which would split it.", "The remaining notes are on the crystal's structure and ground state.", "r²SCAN puts the magnetic metals Cr, Fe and Co too low in energy beside many of their compounds, so one that has been made can seem unstable, most of all where that element is among its competing phases.", "r²SCAN can give a metal moments that are too large, or that the real one lacks, and can choose the wrong order."], "caution": "Some of these results are doubtful; see the notes after them.", "structure": {"cell": {"a": 6.948, "c": 3.078}, "sites": [["Nb", "3f", 0.3924, 0, 0], ["Co", "1a", 0, 0, 0], ["Co", "2d", "1/3", "2/3", 0.5], ["Al", "3g", 0.733, 0, 0.5]], "relaxed_in": "r²SCAN", "starting_structure": "a calculated one from the Alexandria database"}, "values": {"sites": {"Nb": {"Vzz_1e21_V_per_m2": -7.88, "asymmetry": 0.78, "isotope": "93Nb", "quadrupole_coupling_size_MHz": 61.0, "highest_NQR_line_MHz": 9.65}, "Co1": {"Vzz_1e21_V_per_m2": 6.81, "asymmetry": 0.0, "isotope": "59Co", "quadrupole_coupling_size_MHz": 69.2, "highest_NQR_line_MHz": 14.8}, "Co2": {"Vzz_1e21_V_per_m2": 5.95, "asymmetry": 0.0, "isotope": "59Co", "quadrupole_coupling_size_MHz": 60.5, "highest_NQR_line_MHz": 13.0}, "Al": {"Vzz_1e21_V_per_m2": 1.48, "asymmetry": 0.02, "Vzz_axis": "along c", "isotope": "27Al", "quadrupole_coupling_size_MHz": 5.25, "highest_NQR_line_MHz": 1.58}}}, "ground_state": {"method": "r²SCAN", "program": "dft", "energy_above_hull_meV_per_atom": 106, "magnetic_order": "ferromagnetic"}, "notes_on_the_results": {"notes": ["By Löwdin's projections, Al's p orbital along the axis of Vzz holds 0.76 electrons, and the two across it 0.87 each on average. These counts move charge from anions to cations, so they compare only between sites with like neighbours, and to about 0.03 electron. In our tests an imbalance of under 0.2 electron followed the gradient poorly.", "At Nb, Co1 and Co2, a coarser mesh of k-points may change the gradient by up to a quarter, or by 0.04 × 10²¹ V/m² where it is small."]}, "run_times": {"this_property": ["r²SCAN single point with electric field gradients, 2 runs (9 atoms, spin-polarised): 79 s (1,701 k-points) and 96 s (3,744 k-points) on 16 vCPUs (Intel Xeon).", "r²SCAN single point (9 atoms, 784 k-points, spin-polarised): 2.0 min on 4 vCPUs (Intel Xeon).", "Together these used 55 vCPU-minutes."]}}